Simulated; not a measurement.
{"formula": "NiPt6Cu", "space_group": "C2/m", "property": "electric field gradients and quadrupole couplings", "method": {"name": "r²SCAN", "program": "our DFT code", "known_error": "These runs use our DFT code's usual PAW data, as the ground state did."}, "notes": ["The gradients are for atoms at rest. Vzz is the tensor's principal value of largest size. A coupling is the size of eQVzz/h, for the isotope's tabulated quadrupole moment Q (Stone, IAEA, INDC(NDS)-0833, 2021). A site's number counts its element's sites in the structure's order.", "Spin–orbit coupling is left out, which can move the gradients at and beside Pt. In our tests it moved some heavy elements' by next to nothing, and Bi's in Bi₂Se₃ by over half.", "The gradients are those of the magnetic state, whose order, uneven filling of the orbitals or slight distortion can give a site a gradient or an asymmetry that the structure's symmetry forbids. Where it makes a site's atoms differ, the largest is given. An NQR line leaves out the hyperfine field of that order, which would split it.", "The remaining notes are on the crystal's structure and ground state.", "r²SCAN can give a metal moments that are too large, or that the real one lacks, and can choose the wrong order."], "caution": "Some of these results are doubtful; see the notes after them.", "values": {"sites": {"Ni": {"Vzz_1e21_V_per_m2": -7.05, "asymmetry": 0.43, "isotope": "61Ni", "quadrupole_coupling_size_MHz": 27.6, "highest_NQR_line_MHz": 14.2}, "Pt1": {"Vzz_1e21_V_per_m2": 1.36, "asymmetry": 0.14, "Vzz_axis": "at 54° to its shortest bond (to Cu)"}, "Pt2": {"Vzz_1e21_V_per_m2": 1.52, "asymmetry": 0.77, "Vzz_axis": "at 44° to its shortest bond (to Ni)"}, "Pt3": {"Vzz_1e21_V_per_m2": -3.93, "asymmetry": 0.59, "Vzz_axis": "at 88° to its shortest bond (to Ni)"}, "Cu": {"Vzz_1e21_V_per_m2": 0.73, "asymmetry": 0.5, "isotope": "63Cu", "quadrupole_coupling_size_MHz": 3.88, "highest_NQR_line_MHz": 2.02}}}, "structure": {"cell": {"a": 8.639, "b": 3.874, "c": 7.686, "beta": 116.26}, "sites": [["Ni", "2a", 0, 0, 0], ["Pt", "4i", 0.2501, 0, 0.3755], ["Pt", "4i", 0.2443, 0, 0.8732], ["Pt", "4i", 0.4982, 0, 0.7544], ["Cu", "2c", 0, 0, 0.5]], "relaxed_in": "r²SCAN", "starting_structure": "a calculated one from the Alexandria database"}, "ground_state": {"method": "r²SCAN", "program": "our DFT code", "energy_above_hull_meV_per_atom": 43, "magnetic_order": "ferromagnetic"}, "notes_on_the_results": {"notes": ["By Löwdin's projections in our DFT code, Pt1's d orbitals hold 9.01 electrons, and dxy + dx²−y² − (dxz + dyz)/2 − dz² is −0.06, with z along the axis of Vzz; Pt2's d orbitals hold 8.99 electrons, and dxy + dx²−y² − (dxz + dyz)/2 − dz² is −0.04, with z along the axis of Vzz; Pt3's d orbitals hold 8.98 electrons, and dxy + dx²−y² − (dxz + dyz)/2 − dz² is +0.07, with z along the axis of Vzz. These counts move charge from anions to cations, so they compare only between sites with like neighbours, and to about 0.03 electron. A positive imbalance makes Vzz more positive, but uneven p orbitals, which aren't counted, often outweigh it.", "The gradient at Pt1, Pt2 and Pt3 is what is left of large parts that cancel.", "The gradient at Ni is less sure than the known error says. In our repeats of gradients over 0.3 × 10²¹ V/m² that passed our other checks, our DFT code's and VASP's sizes differed by over a quarter at 17 of 48 sites of Ni, against 4% of the sites of most other elements.", "At Ni and Cu, a coarser mesh of k-points may change the gradient by up to a quarter, or by 0.04 × 10²¹ V/m² where it is small.", "We haven't compared a gradient at Pt1, Pt2 and Pt3 with measurement, so the known error doesn't cover it."]}, "run_times": {"this_property": ["Our DFT code, r²SCAN single point with electric field gradients (8 atoms, 3,750 k-points, spin-polarised): 3.5 min on 16 vCPUs (Intel Xeon).", "Our DFT code, r²SCAN single point with electric field gradients on a coarser k-mesh as a check (8 atoms, 1,728 k-points, spin-polarised): 88 s on 16 vCPUs (Intel Xeon).", "Our DFT code, r²SCAN single point (8 atoms, 864 k-points, spin-polarised): 1.9 min on 16 vCPUs (Intel Xeon).", "Together these used 1.8 vCPU-hours."]}}